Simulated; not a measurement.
{"formula": "BaCoAs2", "space_group": "Fmm2", "property": "Bader charges", "method": {"name": "r²SCAN, with Bader's analysis of the density", "program": "our DFT code", "known_error": "In our tests on over 100 crystals, our DFT code's and VASP's mean charges of an element differed by 0.01 e in the median, and by about 0.3 e at most, in perchlorates, where our DFT code's match a calculation with all the electrons."}, "notes": ["Sites are numbered by element in the order of the structure's list, and are given only where an element's atoms differ by 0.05 e or more.", "A Bader charge is not an oxidation state: in a salt it's usually smaller, and in an alloy it also counts how the atoms share the space.", "Our own script averages the atoms' charges, and gives any maximum of the density on a bond between two like atoms of a non-metal or metalloid to those atoms.", "Electrons between the atoms, as in an electride, count as an atom's unless the density has a maximum there.", "The remaining notes are on the crystal's structure and ground state.", "r²SCAN puts the magnetic metals Cr, Fe and Co too low in energy beside many of their compounds, so one that has been made can seem unstable, most of all where that element is among its competing phases.", "r²SCAN can give a metal moments that are too large, or that the real one lacks, and can choose the wrong order."], "structure": {"cell": {"a": 5.838, "b": 22.782, "c": 5.608}, "sites": [["Ba", "8c", 0, 0.1162, 0], ["Co", "8b", 0.25, 0.25, 0.2484], ["As", "8c", 0, 0.1979, 0.4985], ["As", "8d", 0.2113, 0, 0.2802]], "relaxed_in": "r²SCAN", "starting_structure": "a calculated one from the Alexandria database"}, "values": {"mean_charges_e": {"Ba": 1.28, "Co": 0.15, "As": -0.72}, "charges_of_unlike_sites_e": {"As1": -0.82, "As2": -0.61}, "mean_basin_volumes_Å3": {"Ba": 26.8, "Co": 13.4, "As": 26.5}}, "ground_state": {"method": "r²SCAN", "program": "our DFT code", "energy_above_hull_meV_per_atom": 71, "magnetic_order": "antiferromagnetic"}, "notes_on_the_results": {"notes": ["The remaining notes are on the crystal's structure and ground state.", "Against the structure on which the magnetic orders were first compared, the lowest one's relaxation shifts atoms by up to 0.04 Å."]}, "run_times": {"this_property": ["Our DFT code, r²SCAN single point with Bader charges (16 atoms, 288 k-points, spin-polarised): 4.5 min on 16 vCPUs (Intel Xeon)."]}}